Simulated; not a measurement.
{"fragment": "HfHCpN", "formula": "HfC5H6N", "abbreviations": {"Cp": "cyclopentadienyl, C5H5"}, "face": "HfN(100)", "about": "Part of a network of reactions for the thermal atomic layer deposition of HfN on itself. The slab was cut from the crystal at rev-vdW-DF2's lattice (a = 4.529 Å), and is 6.9 Å thick, with its lowest 50% of atoms held and Hf and N outermost. In rev-vdW-DF2 it had the lowest surface energy of 6 endings with the film's own formula, of 6 low-index faces that aren't polar, each in its smallest cell. In rev-vdW-DF2's tests of this slab with Cl, CO and an adatom, a finer k-mesh than the energies' moved an energy of adsorption by up to 0.02 eV (1.1%), a wider cell (where the site was the same) by 0.01 eV (0.6%), and more held layers by 0.07 eV (3.0%), where the percentages are of those energies' mean size. Its low work function can bring the program's warning of density in the vacuum, but 7.5 Å more vacuum moved the energies of NH₃, NH₂ and Br by at most 0.001 eV (0.1% of their binding). Vibrations are taken on a rigid slab, so by the reduced mass the stretch of a bond to one of its N, other than H's, can be a quarter or more too low.", "method": "Plane-wave PAW DFT. rev-vdW-DF2 made the structures and vibrations, from starts that learned potentials proposed, and r²SCAN+rVV10, optB88-vdW and RPBE are single points on those structures. optB88-vdW is close kin to rev-vdW-DF2, so their agreement shows little, and RPBE has no dispersion, so it binds large fragments too weakly. A star marks what is adsorbed. Each fragment is alone in its cell on a clean face, where a film that grows is crowded and rough. Energies are electronic, with no zero-point energy unless they say so. The slab is Hf40N40, with its lowest 40 atoms held, in a cell of 1.03 nm² by 25 Å, with a dipole correction. Its k-mesh is 2×2 shifted for structures and 3×3 for energies, which are extrapolated from a Gaussian smearing of 0.2 eV. Each energy had a search for lower electronic states. rev-vdW-DF2's also tested for a magnet, and the other methods have spin only where it found one. Free molecules and solids were relaxed in rev-vdW-DF2 too, in cells and meshes of their own, and each method has one cutoff for them and the slab. Atoms count as bonded within 1.22 times the sum of their covalent radii plus 0.1 Å, and hollows of different stacking aren't told apart. Wavenumbers are with the slab held still, so by the reduced mass the stretch of a bond to one of its atoms is too low, by up to about half where that atom is much the lighter.", "search": "The learned potential PET-MAD relaxed 112 starts, which were made by docking it at random sites. It then tried 96 changes to the lowest. Another learned potential relaxed 144 more starts. DFT relaxed 3 of the proposed structures.", "known_errors": ["Against 9 binding energies of H, O and small molecules on Ru, Rh and Ir, derived from measurements, the mean absolute error was 0.33 eV (29% of the mean size) in rev-vdW-DF2, 0.49 (43%) in r²SCAN+rVV10, 0.33 (29%) in optB88-vdW and 0.29 (25%) in RPBE. In rev-vdW-DF2, all of them were too strong. RPBE's error is mostly that of NH₃ and two alkanes, which it binds too weakly or not at all. In rev-vdW-DF2, 7 differences between them of over 0.2 eV (0.61 on average) were 25% off, and 100% had the right sign. So rev-vdW-DF2 missed our pass mark (0.2 eV and 25%, with differences under 50% off and 85% right in sign). Trends between faces are barely tested. No measured case had a halogen, a precursor or a large ligand, or was on Mo or a compound.", "In all 26 whole reactions that were checked against tabulated enthalpies (of metal halides, carbonyls and RuO₄), all four methods put the way from the gaseous precursor to the film too far uphill, by a mean 1.6 to 1.9 eV a molecule (47% to 57% of the mean size). Their spread doesn't show this error, and how it's shared among the steps is unknown.", "A random 75 early fragments were searched again, about three times as hard and from another seed. In rev-vdW-DF2 that found a state over 0.1 eV lower (3% of a mean formation energy) in 6 of them, by at most 0.8 eV. The larger ones among them had had about 50 to 65 starts on PET-MAD, where later ones have 112."], "first_starts_that_became_something_else_on_PET-MAD": {"HfH(cyclo[CH(N)CHCHCHCH])*": 4, "HfH2(cyclo[CCHCHCHCH])N*": 3, "HfH(cyclo[CCHCHCHCH])(NH)*": 1, "HfCp(NH)*": 1}, "formation_energy_eV": {"reaction": "Hf(solid) + 5 CH4(g) + NH3(g) → HfHCpN* + 8.5 H2(g)", "rev-vdW-DF2": 2.68, "r²SCAN+rVV10": 2.86, "optB88-vdW": 2.31, "RPBE": 4.45, "range": "2.14 eV, 70% of their mean size (0.55 eV without RPBE)", "signs": "agree"}, "in_rev-vdW-DF2": {"bonded": "Hf to 4 Hf and 1 N; H to 1 Hf; N to 1 Hf", "bonds_to_the_slab_Å": {"Hf1–N(s)": [2.21], "Hf1–Hf(s)": [3.01, 3.18, 3.33, 3.35], "H12–Hf(s)": [2.02], "N13–Hf(s)": [1.97]}, "own_bonds_Å": {"Hf1–C2": 2.63, "Hf1–C4": 2.63, "C2–C4": 1.42, "Hf1–C6": 2.54, "C4–C6": 1.44, "Hf1–C8": 2.48, "C6–C8": 1.42, "Hf1–C10": 2.53, "C2–C10": 1.41, "C8–C10": 1.43, "Hf1–H12": 1.94, "Hf1–N13": 1.92}, "bader_charge_e": -0.85, "bader_charges_e": {"Hf1": 1.84, "C2": -0.11, "C4": -0.25, "C6": -0.17, "C8": -0.17, "C10": -0.16, "N13": -1.46}, "work_function_eV": {"clean": 2.87, "with_it": 3.34}, "d_band_centre_of_the_bonded_atoms_when_clean_eV": 1.44, "largest_move_of_a_slab_atom_Å": 0.39, "wavenumbers_cm-1": "51 69 78 82 105 132 188 228 265 277 593 596 603 616 726 737 755 765 817 826 847 870 980 994 1038 1049 1102 1117 1233 1334 1345 1406 1415 1453 3019 3126 3132 3141 3148", "structure_Å": "Hf1 0.00 0.00 2.21; C2 2.20 -0.31 3.61; H3 3.00 0.43 3.57; C4 2.11 -1.47 2.79; H5 2.92 -1.87 2.18; C6 0.91 -2.17 3.17; H7 0.60 -3.14 2.78; C8 0.29 -1.44 4.21; H9 -0.63 -1.71 4.72; C10 1.09 -0.28 4.48; H11 0.87 0.49 5.21; H12 0.98 1.65 1.94; N13 -1.77 0.73 2.18; Hf(s) 1.08 1.96 -0.06; Hf(s) 2.12 -1.17 -0.10; Hf(s) -2.08 0.92 0.24; Hf(s) -1.00 -2.19 -0.08; N(s) 0.05 -0.11 0.01"}, "run_times": ["a search for a fragment's poses with the learned potential PET-MAD (93 atoms): 623 s on 16 vCPUs (AMD EPYC).", "relaxations with a learned potential, and not DFT (93 atoms): 34 s on one shared H100.", "rev-vdW-DF2 relaxation of a slab, 4 runs (80 to 93 atoms): 41 to 732 s each on 16 vCPUs (AMD EPYC, Intel Xeon).", "rev-vdW-DF2 single point on a slab, with a search for lower electronic states, 3 runs (80 to 93 atoms): 50 to 970 s each on 16 vCPUs (AMD EPYC, Intel Xeon).", "r²SCAN+rVV10 single point on a slab, with a search for lower electronic states, 2 runs (80 to 93 atoms): 185 to 523 s each on 16 vCPUs (AMD EPYC, Intel Xeon).", "optB88-vdW single point on a slab, with a search for lower electronic states, 2 runs (80 to 93 atoms): 68 to 177 s each on 16 vCPUs (AMD EPYC, Intel Xeon).", "RPBE single point on a slab, with a search for lower electronic states, 2 runs (80 to 93 atoms): 60 to 100 s each on 16 vCPUs (AMD EPYC, Intel Xeon).", "rev-vdW-DF2 force constants of an adsorbate by finite differences in the DFT code, 3 runs (93 atoms): 590 to 1,455 s each on 16 vCPUs (AMD EPYC, Intel Xeon)."]}